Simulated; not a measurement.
{"formula": "CaO", "space_group": "Fm-3m", "property": "the elastic constants, and the bulk, shear and Young's moduli", "method": {"name": "small strains, starting from the crystal as relaxed in optB88-vdW", "program": "VASP 6.6.1", "run_in": "optB88-vdW", "as_run": ["VASP strained the relaxed crystal, in optB88-vdW."], "in_general": "The cell is strained slightly along each independent direction, its atoms are relaxed, and the elastic constants are read from the stresses, in the ground state's own method and magnetic order. The moduli are Hill's means for a dense polycrystal at 0 K. They say how a perfect crystal gives at first, and nothing of when it yields or breaks. Our DFT code, VASP or ABINIT gives the forces and stresses, and our own scripts fit the constants to them. Outside our DFT code they also relax the atoms, and they correct VASP's stress for its cutoff."}, "notes": ["VASP strained the relaxed crystal, in optB88-vdW."], "values": {"bulk_modulus_in_GPa": 114, "shear_modulus_in_GPa": 80, "Young's_modulus_in_GPa": 195}, "structure": {"cell": {"a": 4.795}, "sites": [["Ca", "4a", 0, 0, 0], ["O", "4b", 0.5, 0.5, 0.5]], "relaxed_in": "optB88-vdW", "starting_structure": "a measured one from the Crystallography Open Database"}, "notes_on_the_results": {"notes": ["Elastic constants in GPa (atoms relaxed under strains of about 1%): C₁₁ = 228, C₁₂ = 57.1, C₄₄ = 76.9.", "A polycrystal, by Hill's mean: bulk modulus 114 GPa, shear modulus 80.2 GPa, Young's modulus 195 GPa, Poisson's ratio 0.22."]}, "run_times": {"this_calculation": ["The learned potential PET-OMat, finite-difference Hessian to precondition DFT's relaxation, 2 runs (2 atoms): 1 s each on 4 vCPUs (AMD EPYC).", "VASP, optB88-vdW relaxation in a fixed cell for the elastic constants, 2 runs (2 atoms, 9×9×9 k-mesh, 1 step): 19 to 20 s each on 16 vCPUs (AMD EPYC).", "Together these used 11 vCPU-minutes."]}}